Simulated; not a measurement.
{"formula": "ScCoBi", "space_group": "F-43m", "property": "plasma frequency and Fermi velocity", "method": {"name": "r²SCAN", "program": "The DFT code and BoltzTraP2 26.3.1", "known_error": "In our tests on 28 metals, its plasma frequencies missed the measured ones by 13% in the median and were mostly too high, most of all in the magnets Fe and FeSn, at 1.7 and 2.6 times the measured."}, "notes": ["BoltzTraP2 interpolated the bands from 528 irreducible k-points. The sums over the Fermi surface are at 300 K, without spin–orbit coupling, averaged over magnetic domains. The plasma frequency is Drude's, unscreened. All electrons are taken to have one mean free path λ, which isn't calculated. Correlations that make electrons heavier are left out.", "These are the figures of the magnetic order that is given, and can change much with that order.", "The remaining notes are on the crystal's structure and ground state.", "r²SCAN puts the magnetic metals Cr, Fe and Co too low in energy beside many of their compounds, so one that has been made can seem unstable, most of all where that element is among its competing phases.", "r²SCAN can give a metal moments that are too large, or that the real one lacks, and can choose the wrong order."], "caution": "The crystal's structure or ground state is in some doubt; see the notes after the results.", "values": {"plasma_frequency_eV": 2.47, "rms_fermi_velocity_1e5_m_per_s": 2.4, "resistivity_times_mean_free_path_1e-16_ohm_m2": 21.0}, "structure": {"cell": {"a": 6.249}, "sites": [["Sc", "4a", 0, 0, 0], ["Co", "4c", 0.25, 0.25, 0.25], ["Bi", "4b", 0.5, 0.5, 0.5]], "relaxed_in": "r²SCAN", "starting_structure": "a calculated one from the Open Quantum Materials Database"}, "ground_state": {"method": "r²SCAN", "program": "dft", "energy_above_hull_meV_per_atom": 230, "magnetic_order": "antiferromagnetic"}, "notes_on_the_results": {"notes": ["On their own k-mesh, these sums have 0.83 states per eV and atom at the Fermi level.", "The remaining notes are on the crystal's structure and ground state.", "In its magnetic order, a distortion strains the crystal by up to 0.3%, which is averaged out in the structure that is given."]}, "run_times": {"this_property": ["r²SCAN single point with band energies, 7 runs (12 atoms, 864 k-points, spin-polarised): from 50 s (bands at 38 k-points) to 2.3 min (bands at 320 k-points) on 16 vCPUs, summing to 13 min.", "BoltzTraP2, band interpolation and Boltzmann transport, 4 runs (12 atoms, 14 bands): from 3 s (38 irreducible k-points) to 9 s (528 irreducible k-points) on 4 vCPUs (AMD EPYC), summing to 23 s.", "Together these used 3.4 vCPU-hours."]}}